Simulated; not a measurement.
{"material": "amorphous Ge₃₄In₁₀Te₅₆", "family": "selector and phase-change alloys", "design": {"base": "Te", "second": "In", "second_percent": 10, "third": "Ge", "third_percent": 34, "fourth": null, "fourth_percent": 0}, "nominal_atomic_percent": {"Ge": 34.0, "In": 10.0, "Te": 56.0}, "method": "One cell of this glass, which learned potentials quenched from the melt and DFT then relaxed. One cell's values scatter about the glass's. The melts were cooled under a load, which was chosen to bring six trial glasses near their measured densities. So fast a quench leaves more disorder than a real glass has, and the composition may really crystallise or unmix. VASP then calculated the cells in r²SCAN+rVV10 at one k-point, without spin. A cell counts as relaxed if no force is over 0.15 eV/Å. A learned potential proposes how the ions follow a strain or a field, and directions in which it slides are pinned. That can leave one cell's modulus a fifth too high. The moduli are Voigt's averages, an upper bound. Neighbours are counted within 0.4 Å of the sum of their covalent radii but not across four-membered rings, and their means are over the atoms. The mean bond length averages each kind of bond's median. The formation energy is from the elements' crystals and molecules, whose runs had their own cutoff and k-meshes, with no correction. The electrons' responses are plain r²SCAN's. The spectrum is of independent electrons on a finer mesh, with the empty bands raised by HSE06's shift. Tauc's line is fitted where α is 100,000 to 400,000 per cm. The index is at 1550 nm, from that spectrum alone. The index leaves out the defects' absorption, below the Tauc gap or under 0.25 eV in r²SCAN. A nearly gapless cell's index can be a fifth from the others'.", "check_against_measurements": {"summary": "Against measurements on chalcogenide films and glasses, this method's mean error, and its root-mean-square error in a change, were: density 3% low and 4% (32 cases, and 1 with no value); Young's modulus 14% low and 20% (32 cases); index 7% high and 11% (18 cases); dielectric constant κ 4% high and 24% (8 cases, and 2 with no value); Tauc gap 22% low and 29% (27 cases). Over amorphous materials of all sorts, they were 1% high and 2% for 50 bond lengths, and 1% high and 13% for 53 coordination numbers. Between like materials the Tauc gap did no better than predicting no change. There were too few cases to judge dielectric constant κ. No formation energy or thermal conductivity was compared.", "properties": {"density": {"bar": "met", "least_change_taken_as_resolved": "10%"}, "Young's modulus": {"bar": "missed, with an error in a change of 20%, against a bar of 13% and 44% for predicting no change", "least_change_taken_as_resolved": "22%"}, "refractive index": {"bar": "missed, with an error in a change of 11%, against a bar of 3.5% and 22% for predicting no change", "least_change_taken_as_resolved": "13%"}, "mean bond length": {"bar": "missed, with an error in a change of 2.7% among films, against a bar of 2% and 22% for predicting no change", "least_change_taken_as_resolved": "4%"}, "mean coordination number": {"bar": "missed, with an error in a change of 13% (15% among films), against a bar of 10% and 69% for predicting no change", "least_change_taken_as_resolved": "17%"}}, "failed": {"Tauc gap, between like materials": "an error in a change of 29%, against a bar of 9% and 24% for predicting no change"}}, "atoms_in_the_cell": {"Ge": 34, "In": 10, "Te": 56}, "density_g_per_cm3": 5.605, "youngs_modulus_gpa": 30.641, "mean_coordination": 3.04, "mean_bond_length_angstrom": 2.756, "formation_energy_ev_per_atom": -0.03, "static_dielectric_constant": 28.349, "refractive_index": 4.711, "tauc_gap_ev": 0.483, "bulk_modulus_gpa": 24.015, "shear_modulus_gpa": 11.901, "electronic_dielectric_constant": 16.549, "hse06_gap_between_levels_at_gamma_ev": 0.738, "failures": [], "structure_from_the_learned_potential": {"cubic_cell_side_angstrom": 14.622, "positions_angstrom": {"Ge": [[6.716, 6.366, 6.306], [14.464, 4.371, 13.49], [5.96, 11.396, 3.097], [7.334, 11.085, 9.847], [2.423, 1.136, 11.385], [1.816, 11.63, 5.331], [9.118, 3.789, 11.07], [5.295, 4.171, 2.956], [10.47, 5.583, 4.008], [10.108, 13.373, 9.887], [8.635, 9.483, 1.735], [13.061, 8.723, 2.326], [4.249, 5.594, 6.772], [9.582, 12.258, 3.164], [0.715, 6.425, 0.269], [5.912, 0.492, 10.064], [1.463, 9.35, 11.894], [4.788, 4.229, 10.615], [13.145, 2.256, 13.75], [11.597, 10.693, 2.928], [5.551, 10.165, 11.457], [9.501, 10.007, 11.043], [6.527, 2.028, 5.612], [14.096, 8.782, 5.668], [7.663, 4.372, 14.474], [7.301, 13.723, 7.156], [10.579, 5.323, 7.884], [2.967, 8.899, 7.78], [14.583, 6.172, 10.029], [3.749, 0.47, 3.437], [0.341, 10.03, 3.524], [1.651, 1.671, 2.617], [13.865, 4.579, 6.137], [7.453, 7.338, 9.71]], "In": [[3.493, 8.178, 4.083], [2.398, 13.231, 14.389], [0.745, 0.952, 6.605], [12.829, 13.875, 4.588], [9.424, 12.205, 13.881], [13.319, 12.918, 12.375], [11.224, 5.945, 0.116], [12.345, 1.668, 8.093], [9.212, 2.705, 1.408], [3.598, 3.429, 0.152]], "Te": [[12.751, 4.84, 11.542], [13.036, 6.534, 3.686], [6.393, 8.658, 7.753], [5.436, 5.608, 0.31], [4.096, 3.107, 5.629], [5.335, 12.825, 8.625], [2.217, 3.665, 12.327], [1.955, 4.254, 2.292], [9.065, 5.898, 12.852], [9.626, 7.052, 6.056], [9.494, 12.398, 7.519], [7.695, 1.569, 8.014], [11.26, 3.284, 6.073], [13.786, 12.216, 2.459], [3.784, 1.963, 9.213], [11.819, 11.421, 10.374], [13.045, 6.623, 7.783], [13.912, 8.734, 10.692], [3.259, 5.84, 9.183], [3.218, 12.69, 2.364], [13.124, 8.033, 14.367], [12.003, 3.529, 1.379], [14.15, 1.821, 4.165], [0.688, 10.501, 7.537], [8.027, 13.133, 11.533], [5.227, 11.183, 13.866], [2.905, 13.992, 6.175], [7.963, 3.521, 3.913], [7.731, 12.916, 1.402], [10.228, 0.001, 4.02], [6.002, 7.032, 3.799], [2.545, 7.326, 13.046], [4.21, 14.234, 12.517], [2.124, 9.141, 1.864], [1.952, 6.64, 5.831], [9.14, 6.794, 1.942], [7.119, 2.557, 12.539], [9.295, 1.11, 13.692], [8.22, 10.521, 4.594], [11.886, 10.361, 5.511], [0.572, 0.8, 0.367], [9.765, 9.501, 13.647], [11.046, 1.086, 10.494], [6.046, 7.652, 11.87], [7.282, 4.761, 9.178], [5.907, 9.252, 1.268], [4.228, 10.478, 5.637], [0.543, 11.148, 13.683], [3.169, 10.564, 10.303], [6.47, 14.154, 4.715], [13.297, 13.713, 7.343], [5.288, 1.592, 1.359], [11.663, 13.744, 14.507], [14.495, 0.494, 11.022], [10.048, 7.721, 9.917], [0.219, 3.094, 8.344]]}}, "structure_relaxed_by_dft": {"cubic_cell_side_angstrom": 14.719, "positions_angstrom": {"Ge": [[6.976, 6.463, 6.25], [14.681, 4.248, 13.612], [6.024, 11.453, 3.01], [7.467, 11.249, 9.735], [2.528, 1.068, 11.401], [1.829, 11.905, 5.725], [9.029, 3.739, 11.131], [5.285, 4.644, 3.017], [10.754, 5.661, 3.989], [10.259, 13.505, 10.155], [8.82, 9.315, 1.695], [13.516, 8.634, 2.339], [4.365, 5.752, 6.933], [9.583, 12.397, 3.189], [0.836, 6.349, 0.133], [6.176, 0.434, 9.657], [1.563, 9.423, 11.906], [4.886, 4.201, 10.661], [13.263, 2.166, 13.938], [11.6, 10.566, 2.669], [5.623, 10.325, 11.322], [9.444, 9.968, 11.295], [6.418, 2.139, 5.535], [13.97, 9.157, 5.696], [7.759, 4.149, 0.034], [7.628, 13.507, 6.575], [10.616, 5.5, 7.866], [2.563, 8.997, 8.043], [14.665, 6.014, 10.133], [3.868, 0.443, 2.976], [0.416, 10.731, 3.985], [1.622, 1.667, 2.728], [13.936, 4.581, 6.204], [7.544, 7.332, 9.796]], "In": [[3.289, 8.203, 4.234], [2.419, 13.216, 14.406], [0.599, 0.913, 6.717], [12.606, 13.639, 4.715], [9.43, 12.313, 14.078], [13.438, 13.041, 12.525], [11.42, 5.678, 14.443], [12.312, 1.814, 8.254], [9.444, 2.317, 1.761], [3.569, 3.543, 0.157]], "Te": [[12.791, 4.706, 11.787], [13.378, 6.354, 3.631], [6.556, 8.69, 7.81], [5.519, 5.622, 0.356], [4.067, 3.218, 5.855], [5.621, 12.825, 8.312], [2.281, 3.617, 12.344], [1.79, 4.23, 2.226], [8.961, 5.772, 12.988], [9.84, 7.289, 5.94], [9.777, 12.493, 7.815], [7.806, 1.564, 7.704], [11.309, 3.339, 6.115], [13.754, 12.316, 2.349], [3.867, 1.916, 9.214], [11.865, 11.456, 10.692], [13.12, 6.628, 7.891], [14.219, 8.674, 10.556], [3.339, 5.926, 9.372], [3.328, 12.669, 2.266], [13.34, 7.846, 14.447], [12.129, 3.48, 1.44], [14.18, 1.606, 4.201], [0.401, 10.761, 7.687], [8.099, 13.208, 11.647], [5.396, 11.271, 13.783], [2.891, 14.24, 6.28], [7.846, 3.767, 3.942], [7.659, 13.088, 1.435], [10.118, 0.182, 4.062], [5.965, 7.322, 3.816], [2.707, 7.556, 13.245], [4.225, 14.212, 12.541], [1.693, 9.26, 2.141], [1.942, 6.547, 5.996], [9.374, 6.643, 1.821], [7.079, 2.477, 12.643], [9.319, 1.116, 13.84], [8.049, 11.096, 4.996], [11.783, 10.733, 5.361], [0.724, 0.739, 0.42], [10.094, 9.603, 14.005], [11.126, 1.178, 10.732], [6.281, 7.904, 12.013], [7.264, 4.771, 9.188], [6.008, 9.355, 1.062], [3.993, 10.395, 5.995], [0.542, 11.172, 13.728], [3.172, 10.784, 10.295], [6.036, 14.483, 4.441], [13.214, 13.922, 7.516], [5.286, 1.613, 1.12], [11.729, 13.864, 14.659], [14.655, 0.501, 11.108], [10.155, 7.667, 10.113], [0.203, 3.088, 8.451]]}}, "run_times": ["melt and quench on a learned NEP in LAMMPS, and an anneal on PET-MAD-S 1.6, 6 runs (100 atoms): 1,053 to 1,311 s each on 4 vCPUs (AMD EPYC).", "r²SCAN+rVV10 relaxation in VASP, 6 runs (100 atoms): 593 to 1,605 s each on 16 vCPUs (AMD EPYC, Intel Xeon).", "r²SCAN response to a field in VASP, 2 runs (100 atoms): 3,508 to 4,196 s each on 16 vCPUs (AMD EPYC).", "r²SCAN+rVV10 force constants in VASP, 2 runs (100 atoms): 466 to 740 s each on 16 vCPUs (AMD EPYC).", "r²SCAN+rVV10 elastic constants in VASP, 6 runs (100 atoms): 752 to 1,523 s each on 16 vCPUs (AMD EPYC, Intel Xeon).", "HSE06 levels in VASP, 4 runs (100 atoms): 186 to 226 s each on 16 vCPUs (AMD EPYC).", "r²SCAN optical spectrum in VASP, 4 runs (100 atoms): 433 to 727 s each on 16 vCPUs (AMD EPYC).", "r²SCAN response to a field in VASP, with no result, 2 runs: 84 to 109 s each on 16 vCPUs (AMD EPYC, Intel Xeon)."]}